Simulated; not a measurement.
{"formula": "Cs3Tl3CuBr8", "space_group": "C2/m", "property": "band gap", "method": {"name": "HSE06, without phonons or spin–orbit coupling, but for the values that name the coupling", "program": "dft", "known_error": "In our tests on 44 magnetic insulators of 3d metals, HSE06 missed the measured gap, mostly an edge of absorption, by 0.7 eV on average, and was usually too wide."}, "notes": ["Whether the gap is direct is judged in the zone of the magnetic cell, which is twice as large as the crystal's primitive cell and folds its bands.", "That is with the moments along c, and is only an estimate, since a magnet's band edges may be other states in the two methods.", "The remaining notes are on the crystal's structure and ground state.", "r²SCAN binds monovalent Cu in halides too weakly against divalent Cu and the metal, by 0.3 to 0.5 eV for each Cu atom in our tests against measurement. So it makes the real CuCl, CuBr and CuI unstable, and halides with less Cu too stable.", "r²SCAN+rVV10 can choose the wrong magnetic order, or give one to a crystal that really has none."], "caution": "The crystal's structure or ground state is in some doubt; see the notes after the results.", "values": {"band_gap_eV": 1.48, "gap_type": "direct", "least_direct_gap_eV": 1.48, "band_gap_with_spin_orbit_eV": 1.45, "sizes_of_the_largest_moments_within_atomic_spheres_μB": {"Cu": 0.58}}, "structure": {"cell": {"a": 15.636, "b": 9.873, "c": 9.274, "beta": 120.61}, "sites": [["Cs", "2a", 0, 0, 0], ["Cs", "4f", 0.25, 0.25, 0.5], ["Tl", "2d", 0, 0.5, 0.5], ["Tl", "4e", 0.25, 0.25, 0], ["Cu", "2b", 0, 0.5, 0], ["Br", "4i", 0.2345, 0, 0.7591], ["Br", "4i", 0.2605, 0, 0.2445], ["Br", "8j", 0.0049, 0.3247, 0.8174]], "relaxed_in": "r²SCAN+rVV10", "starting_structure": "a calculated one from the Alexandria database"}, "ground_state": {"method": "r²SCAN+rVV10", "program": "dft", "energy_above_hull_meV_per_atom": 100, "band_gap_eV": 0.53, "band_gap_with_spin_orbit_eV": 0.5, "magnetic_order": "antiferromagnetic", "kind_of_order_is_decided_in_this_method": false}, "notes_on_the_results": {"notes": ["The gap with spin–orbit coupling is HSE06's, less the 0.03 eV that the coupling takes from the gap in r²SCAN+rVV10 on this structure.", "The coupling changes the ground state's gap by at most a third, and on average narrows its direct gaps by under a third of the least one, so the bands are taken not to be inverted by it.", "The remaining notes are on the crystal's structure and ground state.", "The crystal's relaxation began in space group R-3m with 15 atoms in the primitive cell, and didn't keep that symmetry.", "The magnetic order is undecided, since the lowest states are too close to rank with confidence.", "The gap depends on the order: in r²SCAN+rVV10 and on the same k-points, another state, with a net moment of 1.0 μB per formula unit, has a gap that is 0.06 eV narrower.", "The ground state's band edges weren't searched for again with spin–orbit coupling, so its gap with that may be too wide."]}, "run_times": {"this_property": ["HSE06 single point with band energies (30 atoms, 4 k-points, bands at 4 k-points, spin-polarised): 1.9 min on 32 vCPUs (Intel Xeon)."]}}